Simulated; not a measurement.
{"formula": "LaNiIrO6", "space_group": "P312", "property": "magnetic ordering temperature, exchange couplings and magnons", "method": {"name": "r²SCAN linear response, with a classical Monte Carlo", "program": "The DFT code and UppASD 6.0.2"}, "notes": ["These values belong to the calculated collinear order, which may well not be the real one, and another order would have others.", "The spins are turned slightly, with all the electrons free to relax, and the energy is mapped on E = −Σ J e·e over pairs of unit vectors, so a positive J favours parallel spins.", "The response leaves out the U with which the crystal was relaxed.", "The model leaves out anisotropy, which can hold a collinear order against a small gain.", "The Curie–Weiss temperature is much rougher than an ordering temperature, and can have the wrong sign where couplings compete.", "A coupling's neighbours are the number of such pairs that an atom of its first site has, on average.", "The values leave out spin–orbit coupling.", "The remaining notes are on the crystal's structure and ground state.", "With spin–orbit coupling a gap in r²SCAN+U is usually too narrow, so it needn't be nearer the real one than the gap without.", "The magnetic orders were compared without spin–orbit coupling, which is strong on Ir, and can change which is lowest.", "r²SCAN+U can choose the wrong magnetic order, or give one to a crystal that really has none."], "caution": "Some of these results are doubtful; see the notes after them.", "structure": {"cell": {"a": 5.102, "c": 5.193}, "sites": [["La", "1a", 0, 0, 0], ["Ni", "1d", "1/3", "2/3", 0.5], ["Ir", "1f", "2/3", "1/3", 0.5], ["O", "6l", 0.3718, 0.0044, 0.7056]], "relaxed_in": "r²SCAN+U (U = 2.4 eV on Ni)", "starting_structure": "a calculated one from the Alexandria database"}, "values": {"neel_temperature_K": null, "mean_field_temperature_K": null, "curie_weiss_temperature_K": -65, "model_keeps_the_order": false, "magnon_bandwidth_meV": null, "mean_spins_with_what_they_induce_μB": {"Ni": 0.92, "Ir": 2.71}, "chief_couplings": [{"pair": "Ni–Ir", "distance_Å": 2.95, "neighbours": 1, "spins": "parallel", "J_meV": 36.1}, {"pair": "Ni–Ir", "distance_Å": 2.95, "neighbours": 2, "spins": "opposed", "J_meV": -21.7}, {"pair": "Ni–Ni", "distance_Å": 5.1, "neighbours": 4, "spins": "opposed", "J_meV": 1.1}, {"pair": "Ni–Ni", "distance_Å": 5.1, "neighbours": 2, "spins": "parallel", "J_meV": -0.2}, {"pair": "Ir–Ir", "distance_Å": 5.1, "neighbours": 2, "spins": "parallel", "J_meV": -1.5}, {"pair": "Ir–Ir", "distance_Å": 5.1, "neighbours": 4, "spins": "opposed", "J_meV": 0.3}, {"pair": "Ir–Ir", "distance_Å": 5.19, "neighbours": 2, "spins": "parallel", "J_meV": -1.6}, {"pair": "Ir–Ir", "distance_Å": 7.28, "neighbours": 4, "spins": "opposed", "J_meV": -1.6}, {"pair": "Ir–Ir", "distance_Å": 7.28, "neighbours": 2, "spins": "parallel", "J_meV": -1.1}, {"pair": "Ir–Ir", "distance_Å": 7.28, "neighbours": 6, "spins": "67% opposed", "J_meV": -0.3}]}, "ground_state": {"method": "r²SCAN+U", "program": "dft", "energy_above_hull_meV_per_atom": 42, "magnetic_order": "antiferromagnetic", "kind_of_order_is_decided_in_this_method": false}, "notes_on_the_results": {"notes": ["In this calculation it is an insulator, with a gap of 0.42 eV. That is judged on a k-mesh, between whose points so narrow a gap may close. The moment on O (0.24 μB) counts as induced, and not as a spin. Induced moments are by Hirshfeld's partitioning.", "All of one atom's couplings add up to: Ni +75.4, Ir +77.4 meV. In such a sum each counts as positive where it favours this order. The model fades them out between 7 and 14 Å, and each sum is of the faded ones, though the chief couplings are given whole. Pairs that the crystal's symmetry relates have different couplings in this order, which no Heisenberg model on a rigid lattice would give. One cause may be that the order strains the cell, so that the pairs' lengths differ from those listed by up to 0.10 Å. The couplings are therefore averaged, and then add up to: Ni +1.90, Ir +4.20 meV. In the model, parallel spins lie 7.0 meV per spin above this order, with the structure held.", "Cooled in UppASD, the model ends in another collinear order, 5.9 meV per spin below this order. That gain is 79.5% of the cooled state's energy. In that state the Ni–Ir pairs at 2.95 Å that are parallel in this order have a mean cosine of −1.00, and the Ir–Ir pairs at 7.28 Å that are parallel in this order have a mean cosine of −1.00. That is for the averaged couplings. With those that were calculated, a small turn lowers this order's energy.", "In a classical Monte Carlo (UppASD) the cooled state orders at 49 K, against 62 K in mean field. Since that state isn't the collinear order that was calculated, neither of its temperatures is given as a value. Couplings from small turns may not hold so far from the calculated order, so they suggest only that turning some spins would lower it.", "The response is on a k-mesh of 144 points, with a smearing of 0.05 eV.", "With the same couplings, quantum spins that all had one S would have mean-field and Curie–Weiss temperatures (S + 1)/S times as large as these classical ones. But the model's moments differ in size, and if the real spins do too, no such factor holds.", "For Cr, Mn, Fe and Ni, r²SCAN's couplings are usually too strong (judging by Alaei et al., arXiv:2504.15764). Classical spins order too low, which partly hides that in the temperature.", "The remaining notes are on the crystal's structure and ground state.", "The magnetic order is undecided, since the states that were compared may fill their orbitals differently.", "In its magnetic order, a distortion strains the crystal by up to 1.6% and shifts atoms by up to 0.06 Å, which is averaged out in the structure that is given.", "The crystal has moments on Ir, which has no U, and in our tests on such compounds the gap in r²SCAN+U was typically a third of HSE06's."]}, "run_times": {"this_property": ["r²SCAN single point (18 atoms, 64 k-points, spin-polarised, light settings): 75 s on 4 vCPUs (AMD EPYC).", "r²SCAN single point with exchange couplings (18 atoms, 144 k-points, spin-polarised): 4.2 min on 16 vCPUs (Intel Xeon).", "UppASD, classical Heisenberg Monte Carlo temperature scan with the model's ground state (4 spins and 398 couplings per cell, supercells of some thousands of spins): 2.3 min on 2 vCPUs (AMD EPYC).", "Together these used 78 vCPU-minutes."]}}